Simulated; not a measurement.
{"formula": "Na2InVCl6", "space_group": "P1", "property": "refractive index and optical absorption", "method": {"name": "r²SCAN+U+rVV10 by independent particles, moved to HSE06's gap, without excitons, local fields, phonons or spin–orbit coupling", "program": "dft", "known_error": "We have no test on magnets, and in our tests on 54 other crystals with direct gaps over 1.2 eV, it missed the refractive index measured below the gap by 3% on average."}, "notes": ["Spin–orbit coupling, which is left out, may change the gap and this spectrum.", "HSE06 can hold up moments and open a false gap in a compound that is really a metal, as many with one d electron or a mixed valence are.", "The onsets share the error of HSE06's gap. In our tests on 44 magnetic insulators of 3d metals, HSE06 missed the measured gap, mostly an edge of absorption, by 0.7 eV on average, and was usually too wide.", "Coordinates of k are in the reciprocal axes of the conventional cell.", "The remaining notes are on the crystal's structure and ground state.", "In our tests on five chlorides and bromides, the gap in r²SCAN with a U was up to 1.5 eV too narrow.", "r²SCAN+U+rVV10 can choose the wrong magnetic order, or give one to a crystal that really has none.", "With a U, an order of the d orbitals can distort a crystal far more than it really does."], "caution": "Some of these results are doubtful; see the notes after them.", "structure": {"cell": {"a": 6.804, "b": 6.822, "c": 7.373, "alpha": 62.68, "beta": 62.89, "gamma": 60.28}, "sites": [["Na", "1a", 0, 0, 0], ["Na", "1a", 0.4745, 0.4753, 0.5735], ["In", "1a", 0.1908, 0.1896, 0.4242], ["V", "1a", 0.6678, 0.6675, 0.9964], ["Cl", "1a", 0.0361, 0.7297, 0.7864], ["Cl", "1a", 0.2907, 0.6264, 0.2323], ["Cl", "1a", 0.4513, 0.0307, 0.7826], ["Cl", "1a", 0.6291, 0.8465, 0.2321], ["Cl", "1a", 0.7392, 0.4486, 0.7798], ["Cl", "1a", 0.8431, 0.2904, 0.2337]], "relaxed_in": "r²SCAN+U+rVV10 (U = 1 eV on V)", "starting_structure": "a calculated one from the Alexandria database"}, "values": {"refractive_index_at_long_wavelengths": 1.94, "electronic_permittivity": 3.76, "refractive_index_at_589_nm": 1.68, "refractive_index_at_589_nm_by_polarisation": {"at 38° from c": 1.66, "at 53° from c": 1.72, "at 35° from b": 1.87}, "birefringence_at_long_wavelengths": 0.102, "birefringence_at_589_nm": 0.206, "abbe_number": null, "onset_of_direct_absorption_at_1_per_μm_eV": 1.9, "onset_above_band_gap_eV": 0.07, "onset_of_direct_absorption_at_10_per_μm_eV": 1.96, "direct_absorption_at_589_nm_per_μm": 21, "efficiency_of_an_ideal_solar_cell_0.5_μm_thick_by_direct_absorption_percent": 19.0}, "ground_state": {"method": "r²SCAN+U+rVV10", "program": "dft", "energy_above_hull_meV_per_atom": 110, "magnetic_order": "ferromagnetic", "kind_of_order_is_decided_in_this_method": false}, "notes_on_the_results": {"notes": ["Every transition is moved up by 1.01 eV, which makes the least direct gap 1.90 eV, as in HSE06. The band gap in HSE06 is 1.83 eV, and without phonons nothing is absorbed between the two.", "The transition across r²SCAN+U+rVV10's least direct gap, at a point near k = (0.24, 0.36, −0.27), is weak: its Kane energy 2|p|²/m is 0.15 eV, as a mean over polarisations. No transition at that point up to 3.0 eV higher has a mean Kane energy of 1 eV. But absorption is strong just above that gap, so the transition across the least direct gap doesn't describe the edge.", "The polarisations' onsets lie close together: their spread, from where one reaches 1 per μm to where all do, is 0.02 eV.", "Up to 9 eV, the mean ε₂, smoothed by 0.1 eV, has 6 peaks, of which the lowest in energy and the most prominent are 2.7 at 2.1 eV, 1.8 at 3.6 eV, 2.0 at 4.5 eV and 4.5 at 6.2 eV.", "Light of 589 nm lies above the direct gap, so the index there is the real part of a complex one, which we haven't tested and which can change fast with the wavelength. The mean index doesn't rise from 656 nm to 486, where it is 2.53 and 1.85, so it has no Abbe number.", "Sunlight (AM1.5G) offers 18.7 mA/cm² above the band gap of 1.83 eV, of which a film 500 nm thick on a mirror, with no reflection at its front, absorbs 13.5 by direct transitions. With only the radiative loss of a perfect absorber with that gap, a film's efficiency would be 19.0%. That is as uncertain as the absorption near the edge.", "The shift exceeds the gap that it corrects, so the strength of the absorption near the edge is uncertain. Where that absorption is strong, the index is uncertain too, even at long wavelengths. In a magnet one shift for all transitions is crude, and those within an ion's own shell, which colour many such crystals, are missing.", "The remaining notes are on the crystal's structure and ground state.", "The crystal's structure is within 0.1 Å of space group R3.", "The crystal's relaxation began in space group R3 with 10 atoms in the primitive cell, and didn't keep that symmetry.", "The magnetic order is undecided, since the lowest states are too close to rank with confidence.", "The gap depends on the order: in r²SCAN+U+rVV10 and on the same k-points, another state, with opposed spins and no net moment, has a gap that is 0.09 eV wider."]}, "run_times": {"this_property": ["HSE06 single point with band energies (10 atoms, 3×3×3 k-mesh, bands at 9 k-points, spin-polarised): 95 s on 16 vCPUs (Intel Xeon).", "r²SCAN+U+rVV10 single point with independent-particle optics (10 atoms, 180 k-points, 96 bands, k·p interpolation between the k-points, spin-polarised): 2.0 min on 16 vCPUs (Intel Xeon).", "r²SCAN+U+rVV10 single point with independent-particle optics (10 atoms, 180 k-points, 1 k-point for the optics, 21 empty bands, spin-polarised): 3.8 min on 16 vCPUs (Intel Xeon).", "Together these used 2.0 vCPU-hours."]}}